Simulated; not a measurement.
{"material": "amorphous SiO₂/largely crystalline HfO₂ with an oxide layer of 75% Mo and 25% V", "family": "dipole layers between amorphous silica and largely crystalline hafnia", "design": {"dopant": "V", "codopant": "Mo", "share": 75}, "added_cations_1e14_per_cm2": {"Mo": 5.44, "V": 1.81}, "method": "Learned potentials made this structure. NEP89 quenched the two films, and PET-MAD relaxed them, and then, with every mass set to 25 u, melted the middle of the stack at 5000 K, held it at 3200 K for 4.5 ps, cooled it to 1400 K in 9 ps and then to 100 K, and relaxed it. r²SCAN at 500 eV (PAW, Γ point, dipole correction) then relaxed it for up to 12 steps, towards 0.12 eV/Å. Atoms tagged 0 stayed where the potentials put them, and those tagged 2 moved as one body. The undoped stacks' and crystalline oxides' values were calculated beforehand in the DFT code, with the same PAW files. A threshold shift is the vacuum step of a blank, which is the same stack with a layer of HfO₂, less this stack's.", "check_against_measurements": "This method missed its check: for six elements, differences between mean shifts were 0.32 V off, where 0.25 was allowed and predicting no change gives 0.44. That supports a large change's direction, and not its size. The other quantities are unchecked. No measured shift was compared for Mo. No measured shift was compared for V.", "limits": "There is no silicon channel, gate metal or fixed charge, and the layer was put at the interface by hand. The potentials have no explicit long-range electrostatics. PET-MAD's energies favour large dipoles more than r²SCAN's do, so it probably exaggerates differences between layers. The slab's free faces can set its gap. The melt's height is fixed by an assumed volume for each oxide, which the added thickness mostly repeats.", "note": "This is one small glass. Its step scatters from glass to glass by 0.6 to 1.2 V, depending on the layer, so only the mean of many is a prediction. A state's shares are as the DFT code divides it among the atoms, and another division would give other shares.", "zero_of_the_shifts": "The blank only adds HfO₂ to HfO₂, which should shift nothing, yet its vacuum step lies 0.26 ± 0.05 V from that of the stack with no layer, for an unknown cause. So the zero of these shifts is unsure by about that much, and those from the blank were mostly more negative than the measured ones. This layer's mean shift is negative from the blank and positive from the stack with no layer, so the calculation doesn't show which way it moves a threshold.", "threshold_shift_of_all_cells_V": {"mean": -0.216, "standard_error": 0.086, "cells": 121, "mean_from_the_stack_with_no_layer": 0.033}, "r2SCAN": {"vacuum_step_hafnia_less_silica_eV": -0.478, "slab_gap_eV": 1.659, "highest_filled_state_shares": {"Si": 0.0, "O": 0.95, "Hf": 0.05, "Mo": 0.0, "V": 0.0}, "lowest_empty_state_shares": {"Si": 0.02, "O": 0.35, "Hf": 0.0, "Mo": 0.53, "V": 0.1}, "threshold_shift_V": -1.05, "largest_force_left_eV_per_angstrom": 0.089, "dopants": {"Mo": {"effective_coordination_number": 4.62, "oxygen_bond_angstrom": 1.824, "share_of_its_oxygens_on_Si": 0.15, "share_of_its_oxygens_on_Hf": 0.52}, "V": {"effective_coordination_number": 3.45, "oxygen_bond_angstrom": 1.686, "share_of_its_oxygens_on_Si": 0.25, "share_of_its_oxygens_on_Hf": 0.12}}, "Si_O_Si_bridges": 45, "oxygens_on_one_Si": 6, "O_O_bonds": 0}, "structure_from_the_learned_potentials": {"cell_angstrom": [10.5, 10.5, 31.0], "elements": "Si O O O O O O O O O Si O Si O O Si Si Si O O O O Si O O O O O Si O O Si O O O Si Si O O O O O O O O Si O Si O O Si Si Si O Si Si Si Si O O Si O O Si O O O Si O O Si O O O Hf Hf Hf O O Hf Hf O O O O Hf O O O Hf O O Hf O O O Hf O O Hf Hf Hf O Hf O O O O Hf O Hf O O O Hf Hf O O O O Hf O Hf O Hf O O O O Hf O O O O O O O Hf O O O O Hf Hf Mo V O O O O Mo O O V O Mo O O O O Mo O Mo Mo O O O O O O O O O O O", "tags": "1011111110001011000010010010010011111100010010001011111110001100110001112112111111112222111212121212212112212222211121222121221212221121112112221111111111111111111111111111111", "positions_angstrom": [[6.636, 4.469, 11.924], [1.604, 3.578, 8.825], [8.99, 1.627, 9.838], [0.263, 3.171, 10.938], [7.819, 5.542, 12.138], [8.038, 9.75, 10.095], [7.063, 0.32, 12.382], [5.841, 4.746, 10.539], [5.557, 7.808, 20.566], [5.848, 6.997, 9.187], [1.526, 3.075, 7.292], [8.261, 9.441, 5.56], [6.428, 1.765, 12.706], [1.726, 1.472, 7.226], [9.754, 7.277, 12.245], [0.502, 8.271, 12.033], [8.939, 3.014, 6.206], [4.393, 4.19, 7.234], [9.164, 0.213, 7.683], [5.529, 4.785, 6.175], [3.87, 1.158, 10.192], [5.599, 0.946, 6.389], [9.341, 0.075, 6.066], [0.51, 9.55, 13.038], [7.541, 5.536, 7.745], [2.897, 3.779, 6.628], [5.999, 4.347, 15.86], [0.413, 10.182, 5.804], [8.28, 0.438, 9.004], [1.906, 7.528, 12.315], [4.138, 5.215, 8.466], [7.196, 8.347, 6.192], [1.519, 5.439, 10.772], [7.311, 8.164, 11.986], [0.906, 0.702, 10.001], [10.302, 1.65, 10.743], [1.387, 9.674, 9.656], [5.687, 4.568, 13.246], [1.435, 9.415, 8.044], [3.192, 10.084, 6.156], [8.231, 4.339, 5.503], [10.056, 1.232, 12.311], [5.116, 2.912, 7.929], [6.744, 0.899, 8.719], [8.389, 6.814, 9.945], [7.1, 5.345, 6.185], [7.702, 2.66, 7.23], [7.386, 6.855, 8.688], [2.853, 9.306, 10.24], [7.171, 6.848, 5.505], [1.588, 3.883, 10.389], [4.886, 5.825, 9.787], [3.469, 1.847, 11.576], [7.182, 2.934, 11.856], [4.217, 10.112, 9.937], [8.33, 6.96, 11.567], [6.961, 9.588, 11.315], [1.708, 10.411, 6.788], [7.702, 8.119, 7.722], [9.097, 1.572, 5.415], [5.532, 3.572, 14.522], [10.326, 0.925, 15.1], [4.488, 10.1, 8.385], [6.295, 1.896, 7.527], [0.383, 8.711, 10.463], [2.319, 1.021, 12.38], [5.653, 8.899, 6.21], [4.717, 10.113, 6.776], [10.487, 3.394, 6.717], [2.91, 3.306, 11.158], [2.553, 6.145, 11.818], [3.899, 6.395, 10.938], [4.714, 5.931, 25.585], [1.122, 5.864, 21.847], [4.987, 5.806, 20.32], [6.152, 9.434, 24.058], [10.397, 2.395, 20.165], [8.952, 9.221, 21.392], [3.212, 6.662, 19.484], [7.893, 0.659, 21.46], [2.35, 7.564, 21.369], [7.979, 4.536, 17.654], [6.456, 2.457, 21.865], [3.955, 4.074, 20.002], [2.272, 5.933, 25.534], [0.902, 2.433, 24.053], [9.964, 9.433, 25.585], [5.038, 0.684, 23.767], [3.643, 5.932, 21.835], [5.151, 2.448, 20.283], [5.03, 9.188, 18.571], [10.286, 7.683, 23.77], [3.404, 8.177, 18.255], [5.039, 7.682, 23.772], [1.922, 9.559, 17.632], [10.288, 4.184, 23.769], [10.495, 9.592, 20.1], [2.272, 2.434, 25.526], [0.282, 8.461, 15.624], [8.818, 4.182, 25.162], [6.155, 2.433, 24.063], [7.869, 4.194, 21.435], [9.964, 5.932, 25.585], [7.545, 7.666, 21.432], [4.05, 9.706, 21.962], [5.038, 4.182, 23.771], [2.314, 0.681, 23.571], [5.575, 2.77, 18.152], [0.903, 5.934, 24.059], [2.272, 9.437, 25.532], [3.566, 4.181, 25.159], [7.523, 2.436, 25.541], [7.566, 4.178, 23.578], [6.477, 4.258, 19.936], [2.553, 4.104, 21.492], [10.481, 5.683, 20.075], [7.566, 0.688, 23.578], [1.17, 2.396, 21.901], [7.565, 7.683, 23.577], [4.713, 9.432, 25.582], [3.566, 0.681, 25.157], [8.97, 2.428, 21.722], [6.152, 5.932, 24.061], [6.433, 5.863, 21.92], [3.567, 7.681, 25.16], [7.522, 9.436, 25.532], [6.528, 9.515, 21.921], [2.316, 4.184, 23.572], [1.215, 9.423, 21.91], [8.817, 7.682, 25.161], [9.966, 2.432, 25.582], [10.286, 0.682, 23.767], [0.682, 7.631, 20.033], [1.222, 4.085, 19.961], [4.713, 2.43, 25.585], [3.702, 2.383, 21.781], [7.171, 9.325, 17.101], [2.55, 0.658, 21.452], [7.523, 5.934, 25.534], [9.176, 0.714, 19.906], [6.364, 0.575, 20.074], [2.315, 7.682, 23.576], [0.903, 9.433, 24.057], [8.818, 0.682, 25.161], [8.289, 8.243, 17.709], [2.424, 3.988, 14.395], [3.968, 3.202, 14.709], [0.006, 2.217, 17.978], [5.426, 9.546, 10.817], [4.834, 1.845, 12.41], [1.827, 9.074, 15.908], [8.908, 6.083, 21.372], [1.187, 0.72, 19.966], [9.655, 2.019, 16.553], [0.036, 5.803, 17.877], [9.621, 5.423, 16.404], [3.079, 7.796, 16.166], [5.429, 5.858, 18.174], [10.375, 6.004, 15.028], [8.334, 6.842, 16.477], [0.842, 0.845, 13.606], [9.765, 9.127, 18.149], [6.256, 4.34, 17.693], [5.054, 9.695, 20.415], [3.99, 0.788, 19.918], [2.71, 5.238, 13.162], [1.299, 2.678, 13.967], [8.204, 1.525, 16.908], [2.228, 10.442, 14.781], [1.972, 4.601, 15.78], [6.459, 2.247, 14.269], [9.207, 4.086, 19.883], [7.829, 7.561, 19.304], [9.517, 3.667, 15.822], [2.977, 9.062, 20.023]]}, "structure_after_r2SCAN": {"cell_angstrom": [10.5, 10.5, 31.0], "elements": "Si O O O O O O O O O Si O Si O O Si Si Si O O O O Si O O O O O Si O O Si O O O Si Si O O O O O O O O Si O Si O O Si Si Si O Si Si Si Si O O Si O O Si O O O Si O O Si O O O Hf Hf Hf O O Hf Hf O O O O Hf O O O Hf O O Hf O O O Hf O O Hf Hf Hf O Hf O O O O Hf O Hf O O O Hf Hf O O O O Hf O Hf O Hf O O O O Hf O O O O O O O Hf O O O O Hf Hf Mo V O O O O Mo O O V O Mo O O O O Mo O Mo Mo O O O O O O O O O O O", "tags": "1011111110001011000010010010010011111100010010001011111110001100110001112112111111112222111212121212212112212222211121222121221212221121112112221111111111111111111111111111111", "positions_angstrom": [[6.688, 4.425, 11.89], [1.604, 3.578, 8.825], [9.007, 1.589, 9.873], [0.29, 3.122, 10.946], [7.877, 5.491, 12.094], [8.041, 9.716, 10.057], [7.104, 0.274, 12.348], [5.87, 4.727, 10.52], [5.664, 7.661, 20.56], [5.848, 6.997, 9.187], [1.526, 3.075, 7.292], [8.261, 9.441, 5.56], [6.483, 1.724, 12.667], [1.726, 1.472, 7.226], [9.782, 7.241, 12.242], [0.54, 8.227, 12.038], [8.939, 3.014, 6.206], [4.393, 4.19, 7.234], [9.164, 0.213, 7.683], [5.529, 4.785, 6.175], [3.88, 1.119, 10.19], [5.599, 0.946, 6.389], [9.341, 0.075, 6.066], [0.557, 9.496, 13.043], [7.541, 5.536, 7.745], [2.897, 3.779, 6.628], [6.108, 4.27, 15.855], [0.413, 10.182, 5.804], [8.28, 0.438, 9.004], [1.936, 7.474, 12.33], [4.138, 5.215, 8.466], [7.196, 8.347, 6.192], [1.541, 5.395, 10.796], [7.336, 8.117, 11.956], [0.92, 0.659, 10.023], [10.322, 1.599, 10.782], [1.403, 9.64, 9.66], [5.773, 4.521, 13.232], [1.435, 9.415, 8.044], [3.192, 10.084, 6.156], [8.231, 4.339, 5.503], [10.114, 1.194, 12.352], [5.116, 2.912, 7.929], [6.744, 0.899, 8.719], [8.415, 6.8, 9.922], [7.1, 5.345, 6.185], [7.702, 2.66, 7.23], [7.386, 6.855, 8.688], [2.872, 9.263, 10.234], [7.171, 6.848, 5.505], [1.607, 3.843, 10.398], [4.901, 5.807, 9.787], [3.506, 1.813, 11.577], [7.222, 2.89, 11.796], [4.231, 10.076, 9.938], [8.368, 6.923, 11.548], [6.983, 9.542, 11.29], [1.708, 10.411, 6.788], [7.702, 8.119, 7.722], [9.097, 1.572, 5.415], [5.635, 3.523, 14.513], [10.379, 0.881, 15.118], [4.488, 10.1, 8.385], [6.295, 1.896, 7.527], [0.416, 8.657, 10.466], [2.372, 0.985, 12.388], [5.653, 8.899, 6.21], [4.717, 10.113, 6.776], [10.487, 3.394, 6.717], [2.938, 3.267, 11.146], [2.583, 6.089, 11.84], [3.921, 6.355, 10.95], [4.819, 5.788, 25.572], [1.223, 5.735, 21.832], [5.082, 5.663, 20.31], [6.258, 9.291, 24.046], [10.486, 2.264, 20.173], [9.033, 9.089, 21.38], [3.297, 6.52, 19.477], [7.978, 0.533, 21.447], [2.456, 7.434, 21.362], [8.092, 4.42, 17.67], [6.554, 2.315, 21.828], [4.054, 3.937, 19.998], [2.378, 5.79, 25.521], [1.008, 2.29, 24.04], [10.07, 9.29, 25.572], [5.143, 0.541, 23.754], [3.749, 5.801, 21.824], [5.237, 2.297, 20.253], [5.122, 9.017, 18.563], [10.392, 7.54, 23.758], [3.478, 8.031, 18.251], [5.144, 7.539, 23.759], [2.003, 9.482, 17.643], [10.394, 4.041, 23.756], [10.583, 9.457, 20.099], [2.378, 2.29, 25.514], [0.364, 8.406, 15.648], [8.924, 4.038, 25.149], [6.261, 2.29, 24.051], [7.961, 4.063, 21.421], [10.07, 5.789, 25.572], [7.647, 7.53, 21.426], [4.136, 9.539, 21.95], [5.144, 4.039, 23.758], [2.419, 0.538, 23.559], [5.684, 2.638, 18.124], [1.009, 5.791, 24.046], [2.378, 9.294, 25.519], [3.672, 4.037, 25.147], [7.629, 2.293, 25.528], [7.672, 4.035, 23.565], [6.577, 4.125, 19.905], [2.651, 3.968, 21.479], [10.582, 5.559, 20.069], [7.671, 0.545, 23.565], [1.274, 2.261, 21.89], [7.67, 7.54, 23.564], [4.819, 9.289, 25.57], [3.672, 0.538, 25.144], [9.066, 2.296, 21.723], [6.258, 5.789, 24.048], [6.538, 5.715, 21.902], [3.673, 7.538, 25.148], [7.628, 9.293, 25.519], [6.602, 9.382, 21.898], [2.422, 4.041, 23.56], [1.313, 9.284, 21.889], [8.923, 7.539, 25.148], [10.072, 2.288, 25.569], [10.392, 0.539, 23.754], [0.787, 7.508, 20.002], [1.319, 3.956, 19.949], [4.819, 2.287, 25.573], [3.805, 2.239, 21.756], [7.286, 9.252, 17.088], [2.648, 0.514, 21.438], [7.629, 5.791, 25.521], [9.268, 0.59, 19.903], [6.458, 0.411, 20.043], [2.421, 7.539, 23.564], [1.008, 9.29, 24.044], [8.924, 0.539, 25.149], [8.391, 8.149, 17.681], [2.518, 3.926, 14.428], [4.067, 3.144, 14.673], [0.062, 2.125, 17.953], [5.444, 9.503, 10.805], [4.891, 1.817, 12.377], [1.909, 9.024, 15.929], [9.0, 5.966, 21.342], [1.279, 0.587, 19.955], [9.697, 1.971, 16.536], [0.117, 5.697, 17.887], [9.718, 5.352, 16.4], [3.15, 7.737, 16.146], [5.524, 5.727, 18.176], [10.574, 5.921, 15.078], [8.426, 6.742, 16.435], [0.919, 0.786, 13.639], [9.859, 9.032, 18.135], [6.368, 4.217, 17.705], [5.153, 9.538, 20.403], [4.09, 0.632, 19.905], [2.761, 5.178, 13.178], [1.392, 2.628, 14.024], [8.25, 1.451, 16.879], [2.285, 10.401, 14.776], [2.135, 4.535, 15.836], [6.548, 2.197, 14.227], [9.308, 3.957, 19.89], [7.924, 7.475, 19.272], [9.565, 3.614, 15.785], [3.072, 8.93, 20.001]]}, "run_times": ["melt and quench of 2 cells with the learned potential PET-MAD, 64 runs (175 atoms): 3,344 to 6,126 s each on 4 vCPUs (AMD EPYC, Intel Xeon).", "r²SCAN relaxation, 128 runs (175 atoms): 108 to 1,922 s each on 16 vCPUs (AMD EPYC, Intel Xeon).", "HSE06 single point, 3 runs (175 atoms): 608 to 1,364 s each on 16 vCPUs (AMD EPYC, Intel Xeon)."]}